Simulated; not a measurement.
{"material": "amorphous La₀.₈Ga₀.₂O₁.₅ on 4H-SiC", "family": "amorphous insulators on GaN and silicon carbide", "design": {"channel": "4H-SiC", "host": "La", "guest": "Ga", "share": 0.2, "nitrogen": 0}, "what": "one cell of amorphous La₀.₈Ga₀.₂O₁.₅", "formula": "Ga8La32O60", "method": "Quenched from the melt with the learned potential PET-MAD, which also gave the vibrations, and relaxed with its cell in r²SCAN (our DFT code). The gap with vibrations is from one snapshot, so its difference from the gap at rest is noisy. A gap is at Γ. It passes over one filled level for every 20 anions, and up to as many empty ones that are spread over fewer than ten atoms. The optical permittivity is from r²SCAN in VASP.", "check_against_measurements": {"summary": "Barriers for holes were compared with 18 photoemission values from three groups, mostly of simple oxides on GaN. A change of insulator within one group's values was 0.63 eV off, against 1.03 eV for predicting no change, but among the metal oxides alone it was hardly better than predicting no change. Barriers for electrons failed the same check (1.6 eV off, no better than no change), and oxynitrides, the interface's own dipole and the other properties are unchecked.", "properties": {"barrier for holes": {"bar": "missed, with an error in a change of 0.63 eV, where 0.5 was allowed and predicting no change gives 1.03", "least_change_taken_as_resolved": "0.65 eV"}}, "failed": {"barrier for electrons": "an error in a change of 1.63 eV, against a bar of 0.50 and 1.60 for predicting no change"}}, "known_limit": "Against 12 measured cases on GaN and SiC, ten of this method's conduction edges were within about 0.8 eV, as often high as low. MgO's was about 3 eV too low, and that of an oxide of Al and Ti 1.5 eV too high. So a change in the barrier for electrons between insulators was no better than predicting none.", "caveats": ["By our own rule, a cell is partly crystallised if its cations' strongest Bragg peak is over half a perfect crystal's. Glassy ones have 0.15 to 0.4 of it, and some lie between.", "The hybrid's gaps of these glasses can miss those of real films by about 2 eV either way. Silica's is 9.9 eV against a measured 8.9 (Afanas'ev and Stesmans, 2000), and MgO's barriers on GaN are 2.3 eV for holes and 0.1 for electrons, against a measured 1.2 and 2.8 (Supardan and colleagues, 2019)."], "quench_ps": 14.4, "partly_crystallised": false, "density_g_cm3": 5.825, "optical_permittivity_zz": 3.891, "gap_ev": {"r2scan": 3.751, "hse06": 4.729, "dielectric_dependent_pbe0": 5.525, "dielectric_dependent_pbe0_with_vibrations": 5.209}, "cations": {"Ga": {"anions_around": 4.125, "median_bond_angstrom": 1.856}, "La": {"anions_around": 6.438, "median_bond_angstrom": 2.478}}, "largest_force_left_ev_angstrom": 0.044, "structure_from_learned_potential": {"lattice_angstrom": [[11.924, 0.0, 0.0], [0.0, 11.924, 0.0], [0.0, 0.0, 11.924]], "sites_fractional": [["O", 0.0851, 0.9863, 0.1848], ["La", 0.6951, 0.1665, 0.0431], ["La", 0.398, 0.0968, 0.9918], ["La", 0.2971, 0.5804, 0.9256], ["O", 0.6826, 0.2519, 0.7297], ["O", 0.3358, 0.7314, 0.6951], ["O", 0.8103, 0.0136, 0.9604], ["La", 0.9165, 0.9164, 0.1108], ["Ga", 0.4356, 0.1977, 0.2498], ["La", 0.4854, 0.7867, 0.0671], ["O", 0.8281, 0.545, 0.0443], ["O", 0.6834, 0.835, 0.8294], ["La", 0.0588, 0.5951, 0.2814], ["La", 0.1866, 0.3434, 0.8077], ["O", 0.1361, 0.2277, 0.2862], ["O", 0.0584, 0.4801, 0.1109], ["O", 0.3316, 0.905, 0.9504], ["O", 0.5318, 0.2506, 0.9805], ["La", 0.2362, 0.3509, 0.4568], ["O", 0.5603, 0.9867, 0.9525], ["La", 0.2247, 0.0431, 0.3101], ["Ga", 0.4459, 0.6264, 0.7338], ["O", 0.0589, 0.3022, 0.491], ["O", 0.8528, 0.2721, 0.9696], ["O", 0.8299, 0.7715, 0.9832], ["La", 0.208, 0.3364, 0.1304], ["O", 0.2395, 0.4825, 0.2938], ["La", 0.186, 0.8671, 0.8097], ["O", 0.468, 0.3482, 0.2509], ["La", 0.7726, 0.6863, 0.172], ["O", 0.823, 0.0915, 0.1941], ["O", 0.1364, 0.2507, 0.9709], ["La", 0.6774, 0.9889, 0.2933], ["O", 0.8758, 0.4598, 0.5506], ["O", 0.1676, 0.7223, 0.9524], ["O", 0.1194, 0.5221, 0.8265], ["O", 0.8666, 0.1847, 0.5188], ["La", 0.6563, 0.7756, 0.5457], ["O", 0.86, 0.3185, 0.3326], ["O", 0.6644, 0.4809, 0.4159], ["O", 0.8366, 0.8609, 0.3014], ["La", 0.5321, 0.4365, 0.0819], ["La", 0.4894, 0.8759, 0.7875], ["O", 0.0044, 0.7298, 0.1438], ["La", 0.8843, 0.8734, 0.7904], ["O", 0.3395, 0.41, 0.9997], ["Ga", 0.4103, 0.8272, 0.3404], ["O", 0.1483, 0.0663, 0.777], ["O", 0.8188, 0.683, 0.5035], ["Ga", 0.2842, 0.1184, 0.7239], ["O", 0.0637, 0.6873, 0.4711], ["O", 0.6096, 0.6316, 0.0814], ["La", 0.8249, 0.368, 0.8003], ["O", 0.0372, 0.7792, 0.7001], ["O", 0.3696, 0.1645, 0.3885], ["O", 0.8696, 0.5709, 0.7973], ["O", 0.3582, 0.2031, 0.8276], ["O", 0.5818, 0.9454, 0.6316], ["O", 0.1985, 0.5147, 0.5568], ["La", 0.9468, 0.8422, 0.4645], ["O", 0.6294, 0.1173, 0.4498], ["O", 0.5618, 0.1217, 0.2013], ["O", 0.0333, 0.9234, 0.9308], ["O", 0.6406, 0.4466, 0.8864], ["O", 0.3934, 0.486, 0.7613], ["La", 0.7334, 0.0884, 0.6262], ["La", 0.6492, 0.3097, 0.3492], ["La", 0.9955, 0.1291, 0.9086], ["La", 0.4541, 0.0293, 0.5132], ["O", 0.5832, 0.6684, 0.6861], ["Ga", 0.9093, 0.3302, 0.4804], ["La", 0.8768, 0.3905, 0.1379], ["O", 0.9051, 0.0593, 0.7379], ["Ga", 0.7991, 0.5453, 0.4381], ["O", 0.2409, 0.2256, 0.6208], ["La", 0.043, 0.1381, 0.6136], ["O", 0.4701, 0.6877, 0.8865], ["O", 0.2078, 0.7206, 0.2772], ["Ga", 0.3194, 0.6098, 0.2576], ["La", 0.2534, 0.6948, 0.511], ["O", 0.3578, 0.9911, 0.6889], ["La", 0.993, 0.62, 0.9648], ["O", 0.8092, 0.8983, 0.5887], ["O", 0.0054, 0.2824, 0.7605], ["O", 0.6886, 0.3409, 0.1572], ["O", 0.3187, 0.1554, 0.1563], ["O", 0.5483, 0.875, 0.3963], ["O", 0.4085, 0.6733, 0.3703], ["La", 0.5155, 0.3281, 0.8008], ["O", 0.3638, 0.634, 0.1133], ["O", 0.3742, 0.8865, 0.2024], ["O", 0.8648, 0.5577, 0.2948], ["La", 0.694, 0.6323, 0.8841], ["La", 0.1897, 0.8277, 0.1105], ["Ga", 0.6991, 0.9056, 0.9688], ["O", 0.3152, 0.9006, 0.4401], ["La", 0.965, 0.1451, 0.3192], ["O", 0.0578, 0.0217, 0.444], ["O", 0.6688, 0.8689, 0.1215], ["La", 0.0153, 0.5838, 0.6489]]}, "structure_after_r2scan": {"lattice_angstrom": [[12.209, 0.048, 0.058], [0.048, 11.736, -0.005], [0.058, -0.005, 11.863]], "sites_fractional": [["O", 0.0791, 0.9943, 0.1946], ["La", 0.6942, 0.1686, 0.0307], ["La", 0.404, 0.093, 0.0031], ["La", 0.2976, 0.5805, 0.9296], ["O", 0.6804, 0.233, 0.7296], ["O", 0.3345, 0.7315, 0.7047], ["O", 0.8091, 0.0092, 0.953], ["La", 0.9167, 0.9185, 0.1093], ["Ga", 0.4317, 0.2013, 0.2534], ["La", 0.4921, 0.7791, 0.0684], ["O", 0.8323, 0.5384, 0.0348], ["O", 0.6844, 0.8276, 0.8286], ["La", 0.0556, 0.5959, 0.2817], ["La", 0.1896, 0.3314, 0.8332], ["O", 0.1291, 0.2305, 0.3191], ["O", 0.0549, 0.4789, 0.1131], ["O", 0.3297, 0.9082, 0.952], ["O", 0.5263, 0.2552, 0.9783], ["La", 0.2349, 0.3574, 0.464], ["O", 0.5619, 0.975, 0.9585], ["La", 0.2146, 0.0535, 0.3281], ["Ga", 0.446, 0.6248, 0.736], ["O", 0.0558, 0.3566, 0.5227], ["O", 0.8465, 0.2681, 0.9578], ["O", 0.8329, 0.7696, 0.9781], ["La", 0.1975, 0.3323, 0.1433], ["O", 0.2356, 0.4819, 0.2959], ["La", 0.1872, 0.8645, 0.8128], ["O", 0.4703, 0.3519, 0.2502], ["La", 0.7763, 0.6731, 0.1687], ["O", 0.8144, 0.1129, 0.178], ["O", 0.1168, 0.2441, 0.9906], ["La", 0.6725, 0.9938, 0.2858], ["O", 0.8665, 0.4819, 0.5372], ["O", 0.1691, 0.7213, 0.9662], ["O", 0.1277, 0.5173, 0.8328], ["O", 0.8763, 0.2007, 0.5289], ["La", 0.6539, 0.7736, 0.5376], ["O", 0.8615, 0.3118, 0.3324], ["O", 0.6609, 0.4838, 0.4086], ["O", 0.856, 0.9413, 0.3259], ["La", 0.5271, 0.4365, 0.0814], ["La", 0.4944, 0.8757, 0.7858], ["O", 0.98, 0.734, 0.1599], ["La", 0.8884, 0.8619, 0.789], ["O", 0.3088, 0.3999, 0.9961], ["Ga", 0.4089, 0.83, 0.3394], ["O", 0.1505, 0.067, 0.7773], ["O", 0.7905, 0.7077, 0.4137], ["Ga", 0.2859, 0.1134, 0.7236], ["O", 0.0608, 0.6807, 0.4747], ["O", 0.6166, 0.6246, 0.0743], ["La", 0.8223, 0.3622, 0.7884], ["O", 0.0467, 0.7654, 0.7135], ["O", 0.3721, 0.1726, 0.3952], ["O", 0.8774, 0.5649, 0.793], ["O", 0.3589, 0.1926, 0.8321], ["O", 0.5873, 0.9477, 0.6278], ["O", 0.2194, 0.5268, 0.5663], ["La", 0.9466, 0.8428, 0.4666], ["O", 0.6379, 0.12, 0.4453], ["O", 0.5525, 0.1227, 0.1959], ["O", 0.0366, 0.9213, 0.9416], ["O", 0.6466, 0.4391, 0.8671], ["O", 0.4009, 0.4824, 0.7703], ["La", 0.7434, 0.0822, 0.6197], ["La", 0.6523, 0.3107, 0.3396], ["La", 0.9883, 0.1256, 0.9064], ["La", 0.4596, 0.0337, 0.5114], ["O", 0.5748, 0.6714, 0.6775], ["Ga", 0.9136, 0.3455, 0.475], ["La", 0.8796, 0.3794, 0.1316], ["O", 0.9134, 0.0509, 0.7283], ["Ga", 0.7931, 0.5499, 0.4165], ["O", 0.2433, 0.2238, 0.6214], ["La", 0.0473, 0.1525, 0.6165], ["O", 0.4728, 0.6872, 0.8879], ["O", 0.205, 0.7206, 0.2608], ["Ga", 0.3165, 0.6089, 0.2576], ["La", 0.251, 0.7072, 0.5191], ["O", 0.3624, 0.9878, 0.6832], ["La", 0.9964, 0.616, 0.9622], ["O", 0.811, 0.8715, 0.5994], ["O", 0.0066, 0.2841, 0.769], ["O", 0.6872, 0.3473, 0.1484], ["O", 0.3137, 0.1575, 0.1654], ["O", 0.5452, 0.8763, 0.3923], ["O", 0.3961, 0.6761, 0.374], ["La", 0.5167, 0.3198, 0.7938], ["O", 0.3821, 0.6147, 0.1183], ["O", 0.3786, 0.8811, 0.1971], ["O", 0.8693, 0.5348, 0.2788], ["La", 0.7009, 0.6248, 0.8807], ["La", 0.1925, 0.8464, 0.11], ["Ga", 0.7037, 0.8973, 0.9681], ["O", 0.3177, 0.9082, 0.439], ["La", 0.9463, 0.1258, 0.3227], ["O", 0.0573, 0.0175, 0.458], ["O", 0.6807, 0.8629, 0.1247], ["La", 0.0334, 0.5589, 0.6478]]}, "run_times": ["r²SCAN and HSE06 on the channel's crystal in our DFT code (8 atoms): 8 s on 16 vCPUs (Intel Xeon).", "melt, quench and vibrations of the glass with PET-MAD, 6 runs (100 atoms): 1,781 to 2,441 s each on 4 vCPUs (AMD EPYC).", "r²SCAN relaxation of the glass in our DFT code, 6 runs (100 atoms): 227 to 1,000 s each on 16 vCPUs (AMD EPYC, Intel Xeon).", "levels of the glass in our DFT code, once with HSE06 and twice with dielectric-dependent PBE0, 6 runs (100 atoms): 299 to 609 s each on 16 vCPUs (AMD EPYC).", "melt and quench of the insulator on the channel with PET-MAD, 10 runs (270 atoms): 786 to 2,167 s each on 16 vCPUs (AMD EPYC, Intel Xeon).", "r²SCAN relaxation of the stack in our DFT code, 10 runs (366 atoms): 319 to 1,070 s each on 16 vCPUs (AMD EPYC, Intel Xeon)."]}